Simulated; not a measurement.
{"formula": "Sc3TiIn4", "space_group": "P4/mmm", "property": "plasma frequency and Fermi velocity", "method": {"name": "r²SCAN", "program": "The DFT code and BoltzTraP2 26.3.1", "known_error": "In our tests on 28 metals, its plasma frequencies missed the measured ones by 13% in the median and were mostly too high, most of all in the magnets Fe and FeSn, at 1.7 and 2.6 times the measured."}, "notes": ["BoltzTraP2 interpolated the bands from 330 irreducible k-points. The sums over the Fermi surface are at 300 K, without spin–orbit coupling. The plasma frequency is Drude's, unscreened. All electrons are taken to have one mean free path λ, which isn't calculated. Correlations that make electrons heavier are left out.", "These are the figures of the magnetic order that is given, and can change much with that order.", "The remaining notes are on the crystal's structure and ground state.", "r²SCAN can give a metal moments that are too large, or that the real one lacks, and can choose the wrong order."], "values": {"plasma_frequency_eV": 3.69, "rms_fermi_velocity_1e5_m_per_s": 4.97, "resistivity_times_mean_free_path_1e-16_ohm_m2": 20.1, "lowest_plasma_frequency_eV": 2.27, "highest_plasma_frequency_eV": 4.23, "resistivity_times_mean_free_path_along_best_axis_1e-16_ohm_m2": 15.6, "resistivity_times_mean_free_path_along_worst_axis_1e-16_ohm_m2": 47.9, "spin_polarisation_of_current_percent": -3}, "structure": {"cell": {"a": 3.132, "c": 17.513}, "sites": [["Sc", "1a", 0, 0, 0], ["Sc", "2g", 0, 0, 0.2542], ["Ti", "1b", 0, 0, 0.5], ["In", "2h", 0.5, 0.5, 0.1271], ["In", "2h", 0.5, 0.5, 0.3816]], "relaxed_in": "r²SCAN", "starting_structure": "a calculated one from the Alexandria database"}, "ground_state": {"method": "r²SCAN", "program": "dft", "energy_above_hull_meV_per_atom": 10, "magnetic_order": "ferrimagnetic"}, "notes_on_the_results": {"notes": ["The plasma frequency is 4.23 eV in the ab plane and 2.27 along c, with a root mean square of 3.69.", "The resistivity times λ is 15.6 × 10⁻¹⁶ Ω m² in the ab plane and 47.9 along c, with a harmonic mean of 20.1.", "The mean plasma frequency is 2.57 eV for the majority spin and 2.65 eV for the minority spin, which add in squares. In these sums the two spins have 0.31 and 0.14 states per eV and atom, with root-mean-square velocities of 4.18 and 6.34 × 10⁵ m/s. With one relaxation time, the current's spin polarisation is 3%, in favour of the minority spin."]}, "run_times": {"this_property": ["r²SCAN single point with band energies, 5 runs (8 atoms, 484 k-points, spin-polarised): from 16 s (bands at 63 k-points) to 23 s (bands at 320 k-points) on 16 vCPUs (AMD EPYC), summing to 99 s.", "BoltzTraP2, band interpolation and Boltzmann transport, 3 runs (8 atoms, 14 bands): from 11 s (63 irreducible k-points) to 14 s (330 irreducible k-points) on 4 vCPUs (AMD EPYC), summing to 36 s.", "Together these used 29 vCPU-minutes."]}}